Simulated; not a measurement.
{"material": "In(101) on Al-ended Ti₂AlN(0001) (211 MAX structure)", "family": "metal films on conducting carbides and nitrides", "design": {"metal": "In(101)", "substrate": "Ti2AlN(0001):Al"}, "interface": "In(101) on Al-ended Ti₂AlN(0001) (211 MAX structure)", "metal_structure": "body-centred tetragonal", "model": "A clean film on a clean face, at 0 K. It is strained to a common cell with at least six of its atoms to a layer, and never to a smaller one or a multiple of that, even where the two lattices match, so it usually meets the face at many different sites. The work of adhesion is the work to part them, or twice the metal's surface energy if that is less. The contact angle follows from it by the Young–Dupré equation.", "method": "r²SCAN+rVV10 with PAW at 450 eV, in the DFT code. The learned potential PET-MAD searched for the face's reconstruction and the film's placing, and DFT relaxed the lowest that it found, with the ceramic's lower half held and the film's outer layers rigid. There is no dipole correction. Each material's crystal and surface energy, and an insulator's band edges, were calculated once beforehand, and aren't among this design's timed runs.", "check_against_measurements": {"summary": "The work of adhesion was compared with published wetting, mostly read at second hand (Samsonov 1980, Xiao 1996, Nicholas 1998, Frage 2002, and others). Nearly all is of liquid drops, whose works were divided by 0.78, the median ratio of the liquids' measured tensions to the calculated surface energies. Only six pairs on these crystals were scored, too few for a verdict. Changes between Ag, Cu, Co and Ni on TiN were 0.89 J/m² off, against 1.68 for predicting none. The one change of substrate was 2.7 J/m² off, against a single doubtful angle for Co on ZrN, so the least change is supported only for a change of metal. On TiN and TiC, Ag, Cu, Co and Sn came out 0.5 to 1.2 J/m² too high. Pairs that reacted in the laboratory or were disputed were left out, though some are allowed here, such as Co on TiC. The angle was not scored, and the height is unchecked. Those six are all on the rock salt structure. Two that were found later, Cu on Mo₂C and Ag on Ti₂SnC, were missed by 0.1 and 0.2 J/m². The second was calculated to wet fully, so its value is just twice silver's surface energy. The other structures are unchecked, as are films of Sb, Bi and compounds.", "properties": {"work of adhesion": {"bar": "missed, with an error in a change of 1.30 J/m² where at most 0.45 was allowed, on 4 independent changes where 8 were needed", "least_change_taken_as_resolved": "1.5 J/m²"}}}, "warnings": ["This face's ending names its highest atoms, or an ionic crystal's highest cation, which needn't make up its whole outer plane."], "caution": "Some of these results are doubtful; see the notes after them.", "work_of_adhesion_J_per_m2": 1.03, "work_to_part_J_per_m2": 1.45, "work_to_part_before_sides_relax_J_per_m2": 1.53, "work_to_part_by_PET_MAD_J_per_m2": 1.09, "given_back_as_sides_relax_J_per_m2": {"film": 0.07, "ceramic": 0.01}, "contact_angle_degrees": 0, "metal_surface_energy_J_per_m2": 0.52, "ceramic_surface_energy_mean_of_both_faces_J_per_m2": 2.55, "first_layer_above_highest_ceramic_atom_angstrom": 2.5, "first_layer_to_nearest_ceramic_atom": {"In–Al": {"least_angstrom": 2.82, "mean_angstrom": 2.92, "film_atoms": 7, "film_atoms_near_the_least": 7, "near_means_within_angstrom": 0.35}, "In–Ti": {"least_angstrom": 4.63, "mean_angstrom": 4.85, "film_atoms": 7, "film_atoms_near_the_least": 6, "near_means_within_angstrom": 0.35}, "In–N": {"least_angstrom": 5.85, "mean_angstrom": 6.0, "film_atoms": 7, "film_atoms_near_the_least": 6, "near_means_within_angstrom": 0.35}}, "in_the_top_angstrom_of_a_cell_of_the_bare_face": "1 Al", "area_angstrom2": 68.8, "film_principal_strains": [0.0435, -0.0085], "angle_as_laid_between_film_shortest_in_plane_bond_and_face_shortest_repeat_degrees": 19.1, "k_mesh": [3, 3, 1], "crystals": ["Ti₂AlN is indexed in P63/mmc, with a = 2.971 Å, c = 13.601 Å, as DFT relaxed it. It started from the Materials Project's entry mp-4978, which PET-MAD relaxed first."], "structure_relaxed_by_PET_MAD": {"cell_angstrom": [[8.913, 0.0, 0.0], [4.456, 7.719, 0.0], [0.0, 0.0, 32.749]], "elements": ["Al", "Al", "Al", "Al", "Al", "Al", "Al", "Al", "Al", "Ti", "Ti", "Ti", "Ti", "Ti", "Ti", "Ti", "Ti", "Ti", "N", "N", "N", "N", "N", "N", "N", "N", "N", "Ti", "Ti", "Ti", "Ti", "Ti", "Ti", "Ti", "Ti", "Ti", "Al", "Al", "Al", "Al", "Al", "Al", "Al", "Al", "Al", "Ti", "Ti", "Ti", "Ti", "Ti", "Ti", "Ti", "Ti", "Ti", "N", "N", "N", "N", "N", "N", "N", "N", "N", "Ti", "Ti", "Ti", "Ti", "Ti", "Ti", "Ti", "Ti", "Ti", "In", "In", "In", "In", "In", "In", "In", "In", "In", "In", "In", "In", "In", "In", "In", "In", "In", "In", "In", "In", "In", "In", "In", "In", "In", "In", "In", "In"], "positions_angstrom": [[4.428, 5.972, 16.793], [1.492, 0.876, 16.79], [2.971, 3.428, 16.814], [7.422, 6.009, 16.81], [4.45, 0.893, 16.789], [5.93, 3.419, 16.787], [10.407, 5.997, 16.789], [7.431, 0.858, 16.788], [8.948, 3.427, 16.791], [5.946, 6.858, 14.613], [2.969, 1.722, 14.625], [4.449, 4.285, 14.626], [8.904, 6.858, 14.612], [5.935, 1.717, 14.62], [7.426, 4.297, 14.612], [11.882, 6.858, 14.622], [8.914, 1.72, 14.621], [10.402, 4.287, 14.625], [-0.002, 0.001, 13.441], [1.484, 2.574, 13.431], [2.969, 5.145, 13.432], [2.968, 0.002, 13.432], [4.453, 2.574, 13.431], [5.938, 5.145, 13.433], [5.939, -0.0, 13.44], [7.425, 2.574, 13.44], [8.912, 5.146, 13.432], [4.454, 6.002, 12.268], [1.483, 0.856, 12.267], [2.969, 3.429, 12.265], [7.425, 6.002, 12.26], [4.454, 0.856, 12.266], [5.94, 3.429, 12.267], [10.396, 6.002, 12.267], [7.425, 0.856, 12.271], [8.91, 3.429, 12.266], [5.942, 6.861, 10.035], [2.971, 1.715, 10.035], [4.456, 4.288, 10.035], [8.913, 6.861, 10.035], [5.942, 1.715, 10.035], [7.427, 4.288, 10.035], [11.884, 6.861, 10.035], [8.913, 1.715, 10.035], [10.398, 4.288, 10.035], [4.454, 6.005, 7.791], [1.484, 0.859, 7.791], [2.969, 3.432, 7.791], [7.425, 6.005, 7.791], [4.454, 0.859, 7.791], [5.94, 3.432, 7.791], [10.396, 6.005, 7.791], [7.425, 0.859, 7.791], [8.911, 3.432, 7.791], [8.911, 0.002, 6.629], [10.396, 2.575, 6.629], [11.882, 5.148, 6.629], [2.969, 0.002, 6.629], [4.454, 2.575, 6.629], [5.94, 5.148, 6.629], [5.94, 0.002, 6.629], [7.425, 2.575, 6.629], [8.911, 5.148, 6.629], [5.94, 6.863, 5.5], [2.969, 1.717, 5.5], [4.454, 4.29, 5.5], [8.911, 6.863, 5.5], [5.94, 1.717, 5.5], [7.426, 4.29, 5.5], [11.882, 6.863, 5.5], [8.911, 1.717, 5.5], [10.396, 4.29, 5.5], [1.312, 2.396, 19.253], [4.626, 2.601, 19.251], [7.481, 4.153, 19.228], [5.708, 6.883, 19.234], [11.756, 5.36, 19.258], [8.961, 7.031, 19.232], [7.357, 0.878, 19.57], [8.63, 2.397, 21.99], [2.864, 3.45, 21.805], [6.045, 4.584, 21.901], [12.451, 6.71, 21.996], [9.244, 5.649, 21.929], [6.722, 7.871, 21.922], [5.363, 1.272, 21.984], [9.225, 0.477, 24.549], [3.495, 1.58, 24.549], [6.678, 2.682, 24.549], [4.132, 4.888, 24.549], [9.861, 3.785, 24.549], [7.315, 5.99, 24.549], [10.498, 7.093, 24.549], [10.436, 2.126, 27.249], [4.707, 3.228, 27.249], [7.89, 4.331, 27.249], [5.343, 6.536, 27.249], [11.073, 5.434, 27.249], [8.526, 7.639, 27.249], [7.253, 1.023, 27.249]]}, "structure_relaxed_by_DFT": {"cell_angstrom": [[8.913, 0.0, 0.0], [4.456, 7.719, 0.0], [0.0, 0.0, 32.749]], "elements": ["Al", "Al", "Al", "Al", "Al", "Al", "Al", "Al", "Al", "Ti", "Ti", "Ti", "Ti", "Ti", "Ti", "Ti", "Ti", "Ti", "N", "N", "N", "N", "N", "N", "N", "N", "N", "Ti", "Ti", "Ti", "Ti", "Ti", "Ti", "Ti", "Ti", "Ti", "Al", "Al", "Al", "Al", "Al", "Al", "Al", "Al", "Al", "Ti", "Ti", "Ti", "Ti", "Ti", "Ti", "Ti", "Ti", "Ti", "N", "N", "N", "N", "N", "N", "N", "N", "N", "Ti", "Ti", "Ti", "Ti", "Ti", "Ti", "Ti", "Ti", "Ti", "In", "In", "In", "In", "In", "In", "In", "In", "In", "In", "In", "In", "In", "In", "In", "In", "In", "In", "In", "In", "In", "In", "In", "In", "In", "In", "In", "In"], "positions_angstrom": [[4.423, 5.983, 16.789], [1.483, 0.902, 16.78], [2.964, 3.434, 16.802], [7.418, 6.003, 16.804], [4.442, 0.899, 16.794], [5.901, 3.416, 16.779], [10.427, 5.98, 16.782], [7.422, 0.86, 16.796], [8.939, 3.42, 16.791], [5.937, 6.864, 14.595], [2.967, 1.716, 14.602], [4.45, 4.291, 14.601], [8.91, 6.861, 14.597], [5.936, 1.716, 14.604], [7.421, 4.287, 14.594], [11.88, 6.862, 14.604], [8.907, 1.717, 14.604], [10.392, 4.287, 14.601], [-0.004, 0.002, 13.427], [1.481, 2.573, 13.425], [2.966, 5.147, 13.425], [2.968, 0.001, 13.429], [4.452, 2.574, 13.426], [5.937, 5.147, 13.428], [5.938, -0.0, 13.428], [7.422, 2.573, 13.428], [8.908, 5.146, 13.429], [4.453, 6.004, 12.258], [1.484, 0.859, 12.258], [2.967, 3.431, 12.257], [7.424, 6.004, 12.258], [4.452, 0.858, 12.259], [5.937, 3.432, 12.258], [10.394, 6.003, 12.259], [7.423, 0.858, 12.262], [8.909, 3.431, 12.258], [5.942, 6.861, 10.035], [2.971, 1.715, 10.035], [4.456, 4.288, 10.035], [8.913, 6.861, 10.035], [5.942, 1.715, 10.035], [7.427, 4.288, 10.035], [11.884, 6.861, 10.035], [8.913, 1.715, 10.035], [10.398, 4.288, 10.035], [4.454, 6.005, 7.791], [1.484, 0.859, 7.791], [2.969, 3.432, 7.791], [7.425, 6.005, 7.791], [4.454, 0.859, 7.791], [5.94, 3.432, 7.791], [10.396, 6.005, 7.791], [7.425, 0.859, 7.791], [8.911, 3.432, 7.791], [8.911, 0.002, 6.629], [10.396, 2.575, 6.629], [11.882, 5.148, 6.629], [2.969, 0.002, 6.629], [4.454, 2.575, 6.629], [5.94, 5.148, 6.629], [5.94, 0.002, 6.629], [7.425, 2.575, 6.629], [8.911, 5.148, 6.629], [5.94, 6.863, 5.5], [2.969, 1.717, 5.5], [4.454, 4.29, 5.5], [8.911, 6.863, 5.5], [5.94, 1.717, 5.5], [7.426, 4.29, 5.5], [11.882, 6.863, 5.5], [8.911, 1.717, 5.5], [10.396, 4.29, 5.5], [1.303, 2.42, 19.28], [4.647, 2.537, 19.272], [7.449, 4.142, 19.234], [5.771, 6.908, 19.224], [11.821, 5.353, 19.272], [9.005, 6.966, 19.221], [7.393, 0.851, 19.616], [8.639, 2.35, 22.021], [2.87, 3.428, 21.858], [6.067, 4.554, 21.962], [12.413, 6.689, 22.026], [9.215, 5.641, 21.972], [6.703, 7.801, 21.988], [5.371, 1.244, 22.004], [9.233, 0.496, 24.539], [3.504, 1.599, 24.539], [6.687, 2.701, 24.539], [4.14, 4.907, 24.539], [9.87, 3.804, 24.539], [7.324, 6.009, 24.539], [10.507, 7.112, 24.539], [10.445, 2.145, 27.238], [4.715, 3.248, 27.238], [7.898, 4.35, 27.238], [5.352, 6.556, 27.238], [11.082, 5.453, 27.238], [8.535, 7.658, 27.238], [7.262, 1.042, 27.238]]}, "work_of_adhesion_is_capped": "The calculated work to part is larger than the metal's own work of cohesion, so the work of adhesion is the latter. The work to part is the interface's, and a margin of under about 0.1 J/m² doesn't settle which would break first.", "notes_on_the_results": {"warnings": ["The first layer's atoms have moved sideways against one another by 0.5 Å in rms, so that layer has turned or rearranged under the rest of the film, and the results are for that structure. In PET-MAD this placing takes 1.09 J/m² to part, against a median of 1.08 for all 16."]}, "run_times": ["search of a film's placings with PET-MAD (100 atoms): 77 s on 16 vCPUs (AMD EPYC).", "r²SCAN+rVV10 relaxation of a slab, 5 runs (28 to 100 atoms): 41 to 155 s each on 16 vCPUs (AMD EPYC, Intel Xeon)."]}